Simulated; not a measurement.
{"formula": "Ba2AgSn7", "space_group": "P-4m2", "property": "plasma frequency and Fermi velocity", "method": {"name": "r²SCAN", "program": "The DFT code and BoltzTraP2 26.3.1", "known_error": "In our tests on 28 metals, its plasma frequencies missed the measured ones by 13% in the median and were mostly too high, most of all in the magnets Fe and FeSn, at 1.7 and 2.6 times the measured."}, "notes": ["BoltzTraP2 interpolated the bands from 450 irreducible k-points. The sums over the Fermi surface are at 300 K, without spin–orbit coupling. The plasma frequency is Drude's, unscreened. All electrons are taken to have one mean free path λ, which isn't calculated. Correlations that make electrons heavier are left out.", "The remaining notes are on the crystal's structure and ground state.", "r²SCAN puts grey tin, the reference for Sn, about 0.1 eV per atom too far below white tin, the metal (against the real difference in Mehl et al., arXiv:2010.07168). So a metal's formation energy can be about 0.1 eV too high for each Sn atom, as our fit to measured intermetallics also finds, with a wide scatter. That changes its energy above the hull only where elemental Sn is a competing phase."], "caution": "The crystal's structure or ground state is in some doubt; see the notes after the results.", "structure": {"cell": {"a": 5.43, "c": 10.64}, "sites": [["Ba", "2g", 0, 0.5, 0.2407], ["Ag", "1a", 0, 0, 0], ["Sn", "1b", 0.5, 0.5, 0], ["Sn", "1c", 0.5, 0.5, 0.5], ["Sn", "1d", 0, 0, 0.5], ["Sn", "2g", 0, 0.5, 0.6142], ["Sn", "2g", 0, 0.5, 0.8849]], "relaxed_in": "r²SCAN", "starting_structure": "a calculated one from the Alexandria database"}, "values": {"plasma_frequency_eV": 4.53, "rms_fermi_velocity_1e5_m_per_s": 8.32, "resistivity_times_mean_free_path_1e-16_ohm_m2": 22.7, "lowest_plasma_frequency_eV": 1.01, "highest_plasma_frequency_eV": 5.5, "resistivity_times_mean_free_path_along_best_axis_1e-16_ohm_m2": 15.8, "resistivity_times_mean_free_path_along_worst_axis_1e-16_ohm_m2": 170}, "ground_state": {"method": "r²SCAN", "program": "dft", "energy_above_hull_meV_per_atom": 101, "magnetic_order": "none"}, "notes_on_the_results": {"notes": ["The plasma frequency is 5.50 eV in the ab plane and 1.01 along c, with a root mean square of 4.53. On their own k-mesh, these sums have 0.36 states per eV and atom at the Fermi level.", "The resistivity times λ is 15.8 × 10⁻¹⁶ Ω m² in the ab plane and 170 along c, with a harmonic mean of 22.7.", "The remaining notes are on the crystal's structure and ground state.", "The crystal's relaxation moved far from the starting structure."]}, "run_times": {"this_property": ["r²SCAN single point with band energies (10 atoms, 150 k-points, bands at 32 k-points): 48 s on 4 vCPUs (Intel Xeon).", "r²SCAN single point with band energies, 6 runs (10 atoms, 150 k-points): from 10 s (bands at 175 k-points) to 38 s (bands at 320 k-points) on 16 vCPUs (AMD EPYC), summing to 2.5 min.", "BoltzTraP2, band interpolation and Boltzmann transport, 4 runs (10 atoms, 6 bands): from 6 s (175 irreducible k-points) to 10 s (450 irreducible k-points) on 4 vCPUs (AMD EPYC), summing to 32 s.", "Together these used 45 vCPU-minutes."]}}